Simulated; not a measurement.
{"formula": "BaSnSi3O9", "space_group": "P-6c2", "property": "point defect", "of": {"defect": "Sn on Si's site"}, "method": {"name": "r²SCAN supercell at one k-point, searched from several starting structures in PBEsol, relaxed in VASP, given its energies by single points in our DFT code, corrected for its size, and set against HSE06's band edges", "program": "VASP 6.6.1 for the supercells' structures, with our DFT code for their energies, our DFT code for the band edges and the permittivity, and pydefect 0.10.1 for the correction", "known_error": "This sort of defect wasn't checked systematically, but donors' levels deeper than 0.1 eV were 0.4 eV from measured ones on average, and anion vacancies' 0.6 eV, and localised holes were up to 0.8 eV too deep; formation energies were 0.5 eV off for Schottky and Frenkel pairs, nearly all in halides, and a like calculation of neutral oxygen vacancies was 0.8 eV off. All those tests but the oxygen vacancies' had VASP's energies for the supercells, and not our DFT code's. The cells weren't relaxed again in our DFT code, which would usually change the energies only slightly. A capture's relaxation and emission peak are more sensitive to that."}, "notes": ["Charges from +2 to −2 were calculated, in a supercell of 84 atoms whose images lie 9.9 Å apart. There, at one mean-value k-point, away from Γ, VASP relaxed 20 defect structures with PBEsol, and then, with r²SCAN, the best at each charge that the defect held. A relaxation stops, often at its first step in the second functional, once it is predicted to gain under 4 meV more in the first or 8 meV in the second, and that gain is counted. One that runs out of steps may have up to 50 meV left. The size correction (after Kumagai and Oba) uses a static permittivity of 7.2 to 8.1 by axis.", "The remaining notes are on the crystal's structure and ground state.", "The gap in r²SCAN is typically 20 to 30% too narrow, by our tests."], "caution": "Some of these results are doubtful; see the notes after them.", "values": {"host_band_gap_eV": 5.8, "stable_charges": [1, 0, -1, -2], "transition_levels": [{"charges": "+1/0", "above_valence_band_eV": 0.93, "below_conduction_band_eV": 4.87, "kind": "hole localised at the defect"}, {"charges": "0/-1", "above_valence_band_eV": 4.96, "below_conduction_band_eV": 0.84}, {"charges": "-1/-2", "above_valence_band_eV": 5.04, "below_conduction_band_eV": 0.75}], "formation_energy_with_fermi_level_at_valence_band_top_eV": {"+1": 0.8, "0": 1.73, "-1": 6.68, "-2": 11.73}, "formation_energy_with_fermi_level_in_mid_gap_eV": 1.73, "growth_for_these_energies": {"favours_the_defect": "most", "chemical_potentials_from_elements_at_0_K_eV": {"Sn": 0.0, "Si": -3.71}, "in_equilibrium_with": ["solid SnO₂ from the Materials Project", "solid BaSiO₃ from the Materials Project"]}, "opposite_growth": {"chemical_potentials_from_elements_at_0_K_eV": {"Sn": 0.0, "Si": -3.07}, "in_equilibrium_with": ["solid SiO₂ from the Materials Project", "solid BaSi₂O₅ from the Materials Project"], "adds_to_formation_energy_eV": 0.65}, "unpaired_electrons": {"+1": 1, "0": 0, "-1": 1, "-2": 0}, "capture_of_a_carrier": {"charge_before": 1, "captures": "electron", "zero_phonon_line_eV": 4.87, "relaxation_energy_eV": 1.36, "mean_phonon_energy_meV": 68, "huang_rhys_factor": null, "classical_barrier_to_nonradiative_capture_eV": 2.26, "emission_peak_if_radiative_eV": 3.51, "emission_width_at_300_K_eV": 0.77}}, "structure": {"cell": {"a": 6.753, "c": 9.888}, "sites": [["Ba", "2a", 0, 0, 0], ["Sn", "2c", "1/3", "2/3", 0], ["Si", "6k", 0.4479, 0.0503, 0.25], ["O", "6k", 0.4173, 0.2774, 0.25], ["O", "12l", 0.0873, 0.41, 0.1144]], "relaxed_in": "r²SCAN", "starting_structure": "a measured one from the Crystallography Open Database"}, "ground_state": {"method": "r²SCAN", "program": "our DFT code", "energy_above_hull_meV_per_atom": 0, "magnetic_order": "none"}, "notes_on_the_results": {"notes": ["Aligned by the mean electrostatic potential, HSE06's valence-band top lies 0.86 eV below r²SCAN's, and its conduction-band bottom 0.29 eV above r²SCAN's, whose gap is 4.65 eV with the supercell's settings. These values leave out spin–orbit coupling, which hardly changes the ground state's gap. Unless it is said below, a deep level stays put while those edges move, so its depth changes by that edge's shift.", "The formation energies and levels are from single points in our DFT code with r²SCAN, at the same k-point, on the structures that VASP relaxed: the perfect cell's and the defect's at charges of +2, 0, −1 and −2, and also as the trapped hole distorts it. The elements' energies are our DFT code's too, as the chemical potentials are. The structures, the spins, the orbitals that decide which states count and the relaxation that follows a capture are VASP's. So are r²SCAN's own gap and band edges above, and the energy by which the perfect crystal traps a carrier, which therefore compares only roughly with the energies here.", "At the level (+1/0) the hole is localised on a single O (one with 1 Ba, 1 Si and 1 Sn neighbours). Its energy is taken from the orbital that it empties, in the distorted cell with that orbital filled, since r²SCAN would spread it out, and moves with the valence-band top from r²SCAN to HSE06.", "At a charge of 0, it has 4 O at 1.91 to 2.00 Å, where Si had 4 O at 1.61 to 1.65 Å, and lies 0.4 Å off the site. At a charge of −1, with one unpaired electron and 78% of the atoms' spin on one Sn and two O, it has 4 O at 1.98 to 2.14 Å, where Si had 4 O at 1.61 to 1.65 Å, and lies 0.5 Å off the site, and 2 O atoms have moved 0.6 to 0.8 Å away from the defect's site. At a charge of −2, it has 4 O at 2.05 to 2.46 Å, where Si had 4 O at 1.61 to 1.65 Å, and lies 0.7 Å off the site, and one O atom has moved 1.1 Å away from the defect's site. At a charge of +1 the defect has the localised hole. 68% of its orbital is on one O, with 25% in all on two more O nearby. The first O's bond to Si, of 1.62 Å, lengthens by 0.03 Å, its bond to Sn, of 2.09 Å, lengthens by 0.09 Å, and its bond to Ba, of 2.79 Å, lengthens by 0.22 Å. The O moves 0.29 Å relative to those neighbours. Farther out, two O at 2.81 to 5.18 Å move most, by 0.74 to 0.80 Å.", "At a charge of +1 the defect can capture an electron from the conduction-band bottom, which frees 4.87 eV. The atoms then move, and give 1.36 eV to phonons, so the emission peaks at 3.51 eV. Of that relaxation, 0.41 eV is the correction for the cell's size, mostly for the ions' polarisation beyond it. The motion and its forces are only those within the cell. By the forces that set off that motion, the phonons' mean energy is 68 meV, and so the Huang–Rhys factor is 20. That makes the band 0.72 eV wide at half its height in the cold, and 0.77 eV at 300 K. The two states' parabolas cross 2.3 eV up, which is the classical barrier to capture without light. Any error in HSE06's gap passes into these energies. Stiff modes rule the phonons' mean energy, and far softer ones may rule the atoms' motion, so that Huang–Rhys factor can't be trusted. The electron is taken from its band's edge, though by this method it first traps itself in this crystal, by 0.31 eV, which would lower the zero-phonon line by as much. In our tests in GaN, this method's emission peaks were 0.15 to 0.9 eV too low.", "By this method a hole also traps itself in the perfect crystal, by 0.74 eV, so no more than the rest of its depth binds it to the defect.", "With the Fermi level at the valence-band top, the formation energy is 2.68 eV at a charge of +2. By these runs that charge is never stable, and in a larger cell the defect may not keep it.", "O₂ is taken as no richer than at 1000 K and 1 bar, and all else is at 0 K. The supercell's shape and volume were held, and the strain around this Sn reaches its images, so the formation energies may be too high or too low.", "The charge −1 is stable by only 0.04 eV, which is within this method's error, so it may not be stable at all. An electron that might trap itself beside it wasn't sought. Only the nearest neighbours are listed, so longer bonds may be left out. HSE06 often makes so wide a gap too narrow, by a few tenths of an eV or, in the widest, by over 2 eV, so levels may lie further from one edge or both than is given, and one just inside the true gap may be missed. The edges' error also passes into the formation energies of charged states, and of those with a shallow or localised carrier."]}, "run_times": {"this_property": ["Our DFT code, r²SCAN single point (28 atoms, 48 k-points): 6 s on 16 vCPUs (AMD EPYC).", "Our DFT code, r²SCAN single point, 6 runs (84 atoms, 1 k-point): from 24 s to 95 s (spin-polarised, charged cell) on 4 vCPUs (Intel Xeon), summing to 5.3 min.", "Our DFT code, HSE06 single point with band energies (28 atoms, 18 k-points, bands at 1 k-point): 85 s on 16 vCPUs (AMD EPYC).", "Our DFT code, r²SCAN single point with band energies, 2 runs (28 atoms, 75 k-points): 21 s (bands at 4 k-points) and 54 s (bands at 13 k-points) on 4 vCPUs.", "Our DFT code, r²SCAN DFPT Γ-point phonons, permittivity and Born charges with their ground state (28 atoms, 48 k-points, further k-points of its own for the field's response): 3.0 min on 4 vCPUs (AMD EPYC 9R45).", "pydefect, finite-size charge corrections, 31 runs: 2 to 8 s each on 4 vCPUs, summing to 1.8 min.", "Its runs, timed or not, include those on the perfect crystal, and any on an element, but not those behind its hull of competing phases."]}}